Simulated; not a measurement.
{"formula": "Ba4CaNb3O12", "space_group": "Im-3m", "property": "relaxed structure and formation energy", "method": {"name": "r²SCAN", "program": "dft", "known_error": "On oxides and halides in our tests, it missed measured formation enthalpies by 0.07 eV per atom and volumes by 1% on average. Its competing phases and elements may have used any of our builds. Put on one zero, their energies agreed within 0.13 meV per atom in nine of ten, but about one magnetic run in fifty ended in another state."}, "notes": ["A learned potential took the relaxation's first steps, and DFT finished it. No distortion of lower symmetry was looked for, except any that an order of spins or orbitals brings, so the crystal may be unstable against one.", "The hull is built from a list of measured and predicted phases of these elements, in the same method. Most of those were relaxed by a learned potential and then loosely by DFT, which in a few left the potential's cell as it was.", "In our tests the cohesive energies of 22 transition metals missed by 0.4 eV per atom on average, and a compound carries its elements' errors in proportion.", "The states at the Fermi level are averaged over about 0.1 eV.", "A label such as O1 counts that element's sites, in the structure's order.", "The formation energy is relative to bcc Ba, fcc Ca, bcc Nb and O₂ molecules.", "Our list of phases has no other structure of this formula, so none was compared.", "Without a U, r²SCAN can turn an insulating oxide or halide with moments into a metal.", "r²SCAN can give a metal moments that are too large, or that the real one lacks, and can choose the wrong order."], "caution": "Some of these results are doubtful; see the notes after them.", "structure": {"cell": {"a": 8.328}, "sites": [["Ba", "8c", 0.25, 0.25, 0.25], ["Ca", "2a", 0, 0, 0], ["Nb", "6b", 0, 0.5, 0.5], ["O", "12d", 0.25, 0, 0.5], ["O", "12e", 0.2687, 0, 0]], "relaxed_in": "r²SCAN", "before_relaxation": {"source": "a calculated one from the Alexandria database", "space_group": "Im-3m", "cell": {"a": 8.434}, "sites": [["Ba", "8c", 0.25, 0.25, 0.25], ["Ca", "2a", 0, 0, 0], ["Nb", "6b", 0, 0.5, 0.5], ["O", "12d", 0.25, 0, 0.5], ["O", "12e", 0.2678, 0, 0]]}}, "values": {"formation_energy_eV_per_atom": -3.18, "energy_above_hull_meV_per_atom": 35, "cohesive_energy_eV_per_atom": 6.36, "band_gap_eV": 0.0, "states_at_fermi_level_per_eV_per_atom": 0.24, "unenhanced_sommerfeld_coefficient_mJ_per_K2_per_mol_of_atoms": 0.58, "density_g_per_cm3": 6.1, "volume_Å3_per_atom": 14.44, "magnetic_order": "ferromagnetic", "kind_of_order_is_decided_in_this_method": false, "net_moment_μB_per_formula_unit": 0.92, "dimensions_of_bonding": 3, "is_polar": false, "nearest_neighbours_Å": {"Nb–O": 1.93, "Ca–O": 2.24, "Ba–O": 2.94}, "neighbours": {"Ba": "12 O (6 at 2.94 and 6 at 2.95 Å) [BaO₁₂ cuboctahedron]", "Ca": "6 O at 2.24 Å [CaO₆ octahedron]", "Nb": "6 O (2 at 1.93 and 4 at 2.08 Å) [NbO₆ octahedron]", "O1": "2 Nb at 2.08 Å (180° apart) and 4 Ba at 2.94 Å", "O2": "1 Nb at 1.93 Å, 1 Ca at 2.24 Å and 4 Ba at 2.95 Å"}, "shortest_distances_of_other_pairs_Å": {"Ba–Ca": 3.61, "Ba–Nb": 3.61}, "lowest_mixture_of_other_formulas": [{"formula": "Ba3CaNb2O9", "space_group": "P-3m1", "share_of_atoms": 0.75, "formation_energy_eV_per_atom": -3.247, "structure_is_from": "the Materials Project"}, {"formula": "BaNbO3", "space_group": "Pm-3m", "share_of_atoms": 0.25, "formation_energy_eV_per_atom": -3.116, "structure_is_from": "the Materials Project"}], "energy_above_that_mixture_meV_per_atom": 35}, "notes_on_the_results": {"notes": ["Through its 12 O, Ba shares faces with 6 Ba, 2 Ca and 6 Nb, and corners with 12 Ba. Through its 6 O, Ca shares faces with 8 Ba, and corners with 6 Nb. Through its 6 O, Nb shares faces with 8 Ba, and corners with 2 Ca and 4 Nb (Nb–O–Nb 180°).", "The magnetic order is undecided, since the lowest states are too close to rank with confidence.", "Its Fermi level lies about 0.4 eV above a gap of about 3.0 eV, with 1 electron between them for every 20 atoms. A functional without exact exchange, or a high symmetry, can spread out a carrier that the real crystal traps."]}, "run_times": {"relaxation_and_ground_state": ["The learned potential PET-MAD, first guess at the structure, which DFT may not use (20 atoms): 13 s on 4 vCPUs (AMD EPYC).", "r²SCAN single point, 6 runs: from 8 s (20 atoms, 4×4×4 k-mesh, light settings) to 23 s (40 atoms, 32 k-points, spin-polarised, light settings) on 4 vCPUs (AMD EPYC), summing to 90 s.", "r²SCAN single point, 2 runs (spin-polarised): 11 s (40 atoms, 32 k-points, light settings) and 12 s (20 atoms, 7×7×7 k-mesh) on 16 vCPUs (AMD EPYC).", "r²SCAN relaxation (20 atoms, 5×5×5 k-mesh, 4 steps): 8 s on 16 vCPUs (AMD EPYC).", "r²SCAN single point with band energies, 2 runs (20 atoms, 7×7×7 k-mesh, spin-polarised): 10 s (bands at 11 k-points) and 20 s (bands at 47 k-points) on 16 vCPUs (AMD EPYC).", "Together these used 23 vCPU-minutes."]}}